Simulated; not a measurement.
{"formula": "Rb2ZnH4", "space_group": "Pnma", "property": "point defect", "of": {"defect": "Cu on Zn's site"}, "method": {"name": "r²SCAN supercell at one k-point, searched from several starting structures in PBEsol, corrected for its size, and set against HSE06's band edges", "program": "VASP 6.6.1, with our DFT code for the band edges and the permittivity, and pydefect 0.10.1 for the correction", "known_error": "Twenty-four acceptors' levels were 0.26 eV from measured ones on average, and mostly too deep; formation energies were 0.5 eV off for Schottky and Frenkel pairs, nearly all in halides, and a like calculation of neutral oxygen vacancies was 0.8 eV off."}, "notes": ["Charges from +1 to −3 were calculated, in a supercell of 56 atoms whose images lie 10.1 Å apart. There, at one mean-value k-point, away from Γ, VASP relaxed 17 defect structures with PBEsol, and then, with r²SCAN, the best at each charge that the defect held. A relaxation stops, often at its first step in the second functional, once it is predicted to gain under 4 meV more in the first or 8 meV in the second, and that gain is counted. One that runs out of steps may have up to 50 meV left. The size correction (after Kumagai and Oba) uses a static permittivity of 6.5 to 7.2 by axis.", "Where Cu has a partly filled d or f shell, its levels are less sure, since r²SCAN misplaces such a shell.", "The remaining notes are on the crystal's structure and ground state.", "The gap in r²SCAN is typically 20 to 30% too narrow, by our tests."], "caution": "Some of these results are doubtful; see the notes after them.", "values": {"host_band_gap_eV": 5.19, "stable_charges": [1, 0, -1], "transition_levels": [{"charges": "+1/0", "above_valence_band_eV": 2.52, "below_conduction_band_eV": 2.68}, {"charges": "0/-1", "above_valence_band_eV": 2.77, "below_conduction_band_eV": 2.42}], "formation_energy_with_fermi_level_at_valence_band_top_eV": {"+1": -0.72, "0": 1.8, "-1": 4.57}, "formation_energy_with_fermi_level_in_mid_gap_eV": 1.8, "growth_for_these_energies": {"chemical_potentials_from_elements_at_0_K_eV": {"Cu": -0.18, "Zn": -0.09}, "in_equilibrium_with": ["elemental Rb", "solid Cu₅Zn₈ from the Materials Project", "solid RbZn₁₃ from the Materials Project"]}, "unpaired_electrons": {"+1": 0, "0": 1, "-1": 0}, "capture_of_a_carrier": {"charge_before": 1, "captures": "electron", "zero_phonon_line_eV": 2.68, "relaxation_energy_eV": 1.49, "mean_phonon_energy_meV": null, "huang_rhys_factor": null, "classical_barrier_to_nonradiative_capture_eV": null, "emission_peak_if_radiative_eV": 1.19, "emission_width_at_300_K_eV": 0.96}}, "structure": {"cell": {"a": 8.142, "b": 5.997, "c": 10.55}, "sites": [["Rb", "4c", 0.0172, 0.25, 0.185], ["Rb", "4c", 0.3407, 0.25, 0.9045], ["Zn", "4c", 0.2578, 0.25, 0.5825], ["H", "4c", 0.1949, 0.25, 0.4337], ["H", "4c", 0.459, 0.25, 0.5937], ["H", "8d", 0.1835, 0.0261, 0.652]], "relaxed_in": "r²SCAN", "starting_structure": "a calculated one from the Materials Project"}, "ground_state": {"method": "r²SCAN", "program": "our DFT code", "energy_above_hull_meV_per_atom": 0, "magnetic_order": "none"}, "notes_on_the_results": {"notes": ["Aligned by the mean electrostatic potential, HSE06's valence-band top lies 0.47 eV below r²SCAN's, and its conduction-band bottom 0.14 eV above r²SCAN's, whose gap is 4.58 eV with the supercell's settings. Unless it is said below, a deep level stays put while those edges move, so its depth changes by that edge's shift.", "At a charge of −1, it has 4 H at 1.65 Å, where Zn had 4 H at 1.65 Å. At a charge of 0, with one unpaired electron and 59% of the atoms' spin on one Cu, it has 4 H at 1.58 Å, where Zn had 4 H at 1.65 Å. At a charge of +1, it has 4 H at 1.50 Å, where Zn had 4 H at 1.65 Å, and one H atom has moved 1.9 Å off its site.", "By these energies the crystal can't form from H₂ at 1000 K and 1 bar (−0.71 eV for H), so the growth that needs the least of that gas is taken, whether or not it is the best.", "At a charge of +1 the defect can capture an electron from the conduction-band bottom, which frees 2.68 eV. The atoms then rearrange, by 5.2 amu^½ Å in mass-weighted distance, and give 1.49 eV to phonons, so the emission peaks at 1.19 eV. Of that relaxation, 0.39 eV is the correction for the cell's size, mostly for the ions' polarisation beyond it. The motion and its forces are only those within the cell. An atom moves by 1.5 Å or more, so that distance is too long if a like site lies nearer. By the forces that set off that motion, the phonons' mean energy is 107 meV, and so the Huang–Rhys factor is 14. That makes the band 0.94 eV wide at half its height in the cold, and 0.96 eV at 300 K. The two states' parabolas cross 0.24 eV up, which is the classical barrier to capture without light. Any error in HSE06's gap passes into these energies. One pair of parabolas doesn't describe so long a move, so the phonons' energy, the Huang–Rhys factor and the barrier can't be trusted. In our tests in GaN, this method's emission peaks were 0.15 to 0.9 eV too low.", "With the Fermi level less than 0.72 eV above the valence-band top, or less than 0.62 eV below the conduction-band bottom, its energy is below zero, so it would form until it had pushed the Fermi level back.", "Only the nearest neighbours are listed, so longer bonds may be left out. HSE06 often makes so wide a gap too narrow, by a few tenths of an eV or, in the widest, by over 2 eV, so levels may lie further from one edge or both than is given, and one just inside the true gap may be missed. The edges' error also passes into the formation energies of charged states, and of those with a shallow or localised carrier."]}, "run_times": {"this_property": ["Our DFT code, r²SCAN single point (28 atoms, 24 k-points): 13 s on 4 vCPUs (AMD EPYC).", "Our DFT code, HSE06 single point with band energies (28 atoms, 18 k-points, bands at 4 k-points): 2.6 min on 16 vCPUs (AMD EPYC).", "Our DFT code, r²SCAN single point with band energies (28 atoms, 54 k-points, bands at 4 k-points): 7 s on 16 vCPUs (AMD EPYC).", "Our DFT code, r²SCAN DFPT Γ-point phonons, permittivity and Born charges with their ground state (28 atoms, 24 k-points, further k-points of its own for the field's response): 58 s on 16 vCPUs (AMD EPYC).", "pydefect, finite-size charge corrections, 17 runs: 2 s each on 4 vCPUs, summing to 34 s.", "Its runs, timed or not, include those on the perfect crystal, and any on an element, but not those behind its hull of competing phases."]}}